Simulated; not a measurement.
{"formula": "BaInGa2Sn", "space_group": "Imm2", "property": "Bader charges", "method": {"name": "r²SCAN, with Bader's analysis of the density", "program": "our DFT code", "known_error": "In our tests on over 100 crystals, our DFT code's and VASP's mean charges of an element differed by 0.01 e in the median, and by about 0.3 e at most, in perchlorates, where our DFT code's match a calculation with all the electrons."}, "notes": ["Sites are numbered by element in the order of the structure's list, and are given only where an element's atoms differ by 0.05 e or more.", "A Bader charge is not an oxidation state: in a salt it's usually smaller, and in an alloy it also counts how the atoms share the space.", "Our own script averages the atoms' charges, and gives any maximum of the density on a bond between two like atoms of a non-metal or metalloid to those atoms.", "Electrons between the atoms, as in an electride, count as an atom's unless the density has a maximum there.", "The values leave out spin–orbit coupling.", "The remaining notes are on the crystal's structure and ground state.", "r²SCAN puts grey tin, the reference for Sn, about 0.1 eV per atom too far below white tin, the metal (against the real difference in Mehl et al., arXiv:2010.07168). So a metal's formation energy can be about 0.1 eV too high for each Sn atom, as our fit to measured intermetallics also finds, with a wide scatter. That changes its energy above the hull only where elemental Sn is a competing phase."], "structure": {"cell": {"a": 4.956, "b": 4.988, "c": 10.906}, "sites": [["Ba", "2a", 0, 0, 0], ["In", "2b", 0, 0.5, 0.2566], ["Ga", "2a", 0, 0, 0.3634], ["Ga", "2b", 0, 0.5, 0.7545], ["Sn", "2a", 0, 0, 0.6135]], "relaxed_in": "r²SCAN", "starting_structure": "a calculated one from the Alexandria database"}, "values": {"mean_charges_e": {"Ba": 1.28, "In": -0.1, "Ga": -0.3, "Sn": -0.59}, "charges_of_unlike_sites_e": {"Ga1": -0.34, "Ga2": -0.25}, "mean_basin_volumes_Å3": {"Ba": 28.5, "In": 26.6, "Ga": 23.8, "Sn": 32.2}}, "ground_state": {"method": "r²SCAN", "program": "our DFT code", "energy_above_hull_meV_per_atom": 37, "magnetic_order": "none"}, "run_times": {"this_property": ["Our DFT code, r²SCAN single point with Bader charges (5 atoms, 600 k-points): 25 s on 4 vCPUs (AMD EPYC)."]}}